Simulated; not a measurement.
{"formula": "Cs2MnV2O6Br2", "space_group": "Cmm2", "property": "surface energy and band edges", "of": {"face": "(0 1 1)", "terminations": ["O, with 2 O (out of CsO2) at 0.68 Å, V at 1.01 Å, VO at 1.53 Å and MnOBr at 2.53 Å beneath it as cut", "Br, with Cs at 0.34 Å, Cs (out of CsO2) at 1.60 Å, O at 1.92 Å and MnOBr at 2.48 Å beneath it as cut"]}, "method": {"name": "r²SCAN+U (U = 1.7 eV on Mn and 1 eV on V) on a slab", "program": "dft"}, "notes": ["The cut isn't flat, but goes round some atoms.", "The cut breaks 15.0 Cs–O (3.33 to 3.66 Å), 5.6 Cs–Br (3.62 to 3.85 Å), 1.9 Mn–Br (3.09 Å) and 0.9 Mn–O (2.03 Å) bonds per nm², for the two new faces together.", "The slab's two sides differ, so its energy and stress are their means, and any pair of numbers is in the order of the terminations.", "With a U, the d or f electrons at a face may have several states, and no other was sought.", "The slab is bare and stoichiometric. A learned potential (PET-OMat) chose its cut.", "The remaining notes are on the crystal's structure and ground state.", "In our tests on oxides of divalent Mn or Ni, the gap in r²SCAN with a U was mostly too narrow, by up to 1.8 eV.", "r²SCAN+U can choose the wrong magnetic order, or give one to a crystal that really has none."], "caution": "Some of these results are doubtful; see the notes after them.", "structure": {"cell": {"a": 5.671, "b": 17.862, "c": 5.724}, "sites": [["Cs", "4e", 0, 0.3656, 0], ["Mn", "2a", 0, 0, 0.467], ["V", "4e", 0, 0.1999, 0.4943], ["O", "4c", 0.25, 0.25, 0.3833], ["O", "4e", 0, 0.1117, 0.3972], ["O", "4e", 0, 0.2018, 0.7769], ["Br", "2a", 0, 0, 0.9275], ["Br", "2b", 0, 0.5, 0.4745]], "relaxed_in": "r²SCAN+U (U = 1.7 eV on Mn and 1 eV on V)", "starting_structure": "a calculated one from the Materials Project", "slab": {"atoms": 156, "thickness_A": 16.4, "surface_cell": {"a": 11.34, "b": 18.76, "gamma": 90.0}}}, "values": {"mean_surface_energy_J_per_m2": null, "ionisation_energy_eV": null, "electron_affinity_eV": null}, "ground_state": {"method": "r²SCAN+U", "program": "dft", "energy_above_hull_meV_per_atom": 11, "magnetic_order": "antiferromagnetic"}, "notes_on_the_results": {"notes": ["Those differ slightly, which adds to the error of any difference between the runs, and can by itself fail a check.", "As cut, the slab seems to have an electric field inside, from a polar cut or from charge that passes between its sides, and it wasn't relaxed. Another termination of this face needn't have one. Such a field tilts a slab's levels, and makes its energy depend on its thickness. So its figures are unreliable, and none is given as a value."], "on_the_method": {"known_error": "None applies, since it gives no value."}}, "run_times": {"this_property": ["The learned potential PET-OMat, first guess at the structure, which DFT may not use (26 atoms): 14 s on 4 vCPUs (Intel Xeon).", "The learned potential PET-OMat, screening and relaxations of candidate slabs, 8 runs: from 6 s (at most 96 atoms) to 6.6 min (at most 96 atoms, 8 faces) on 16 vCPUs, summing to 25 min.", "r²SCAN+U single point, 19 runs (spin-polarised): from 14 s (26 atoms, 30 k-points) to 10 min (156 atoms, 4 k-points, cell with vacuum) on 16 vCPUs, summing to 59 min.", "r²SCAN+U single point, 4 runs (spin-polarised, cell with vacuum): from 11 min (130 atoms, 25 k-points) to 30 min (156 atoms, 20 k-points) on 32 vCPUs (Intel Xeon), summing to 89 min.", "r²SCAN+U relaxation in a fixed cell, 3 runs (4 k-points, spin-polarised, cell with vacuum): from 2.6 min (52 atoms, 13 steps) to 4.5 min (52 atoms, 15 steps) on 16 vCPUs (Intel Xeon), summing to 11 min.", "r²SCAN+U single point with band energies (78 atoms, 9 k-points, bands at 20 k-points, spin-polarised, cell with vacuum): 3.7 min on 16 vCPUs (Intel Xeon).", "r²SCAN+U single point with band energies (26 atoms, 12 k-points, bands at 1 k-point, spin-polarised): 15 s on 4 vCPUs (AMD EPYC).", "HSE06 single point with band energies (26 atoms, 12 k-points, bands at 3 k-points, spin-polarised): 2.1 min on 16 vCPUs (Intel Xeon).", "HSE06 single point (52 atoms, 4 k-points, spin-polarised, cell with vacuum): 2.9 min on 16 vCPUs (Intel Xeon).", "r²SCAN+U single point, with its SCF unconverged (78 atoms, 6 k-points, spin-polarised, cell with vacuum): 20 min on 16 vCPUs (Intel Xeon).", "r²SCAN+U single point, 4 runs (78 atoms, spin-polarised, cell with vacuum): from 10 min (6 k-points) to 74 min (30 k-points) on 32 vCPUs (Intel Xeon), summing to 2.8 h.", "Together these used 171 vCPU-hours.", "These runs were for 9 cuts of its faces together."]}}